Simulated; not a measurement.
{"formula": "CuCd(SeO3)2", "space_group": "P2_1/c", "property": "each d shell's own U and V, and the gap and moments with them", "method": {"name": "linear response for U and V, starting from the crystal as relaxed in r²SCAN", "program": "dft", "settings": {"element": "Cu"}, "run_in": "PBEsol+U+V", "as_run": ["The DFT code calculated U and V by linear response in PBEsol, in the ground state's magnetic order and with no atom moved, and repeated that until they were self-consistent."], "by_quantity": ["band gap, spin moment of Cu: PBEsol with its own U and V"], "in_general": "U, the repulsion within a d shell, and V, that with the ligands' p shells, come from their occupations' response to shifted levels, self-consistently in PBEsol, on the ground state's structure and magnetic order. A U belongs to its functional and orbitals, here the 2+ ions'. Gaps missed measured ones by 0.7 eV on average. A 3d oxide's valence top can be falsely O p, as in LiCoO₂. The DFT code calculates the states, their responses and each U and V. Our own scripts take means, gaps and orbitals' shares from its outputs, and the middle of any V that it gives only as a range.", "caveats": ["U and V are calculated, but the orbitals on which they act were chosen here partly for giving gaps nearer to some measured ones, perhaps including this crystal's."]}, "notes": ["The DFT code calculated U and V by linear response in PBEsol, in the ground state's magnetic order and with no atom moved, and repeated that until they were self-consistent."], "values": {"mean_U_by_linear_response_in_eV": 9.52, "mean_V_to_the_ligands_by_linear_response_in_eV": 1.07, "band_gap_by_PBEsol+U+V_in_eV": 3.2, "largest_moment_of_an_atom_by_PBEsol+U+V_in_μB": 0.72, "d_share_of_the_valence-band_top_by_PBEsol+U+V_in_%": 4}, "structure": {"cell": {"a": 7.495, "b": 10.497, "c": 7.285, "beta": 93.77}, "sites": [["Cu", "4e", 0.1842, 0.0837, 0.4755], ["Cd", "4e", 0.241, 0.0466, 0.0173], ["Se", "4e", 0.0657, 0.7217, 0.7471], ["Se", "4e", 0.4437, 0.6044, 0.1962], ["O", "4e", 0.0417, 0.6244, 0.9314], ["O", "4e", 0.0422, 0.6135, 0.5718], ["O", "4e", 0.141, 0.2063, 0.2726], ["O", "4e", 0.2842, 0.0134, 0.7101], ["O", "4e", 0.3678, 0.012, 0.3315], ["O", "4e", 0.4797, 0.633, 0.4236]], "relaxed_in": "r²SCAN", "starting_structure": "a measured one from the Crystallography Open Database"}, "notes_on_the_results": {"notes": ["U: Cu 9.52 eV. V: Cu–O 1.36 eV at 1.91 Å and 0.55 eV at 2.44 Å, with 1.11 to 1.21 eV at lengths between.", "Raising the d levels of one Cu atom drives electrons out of its shell at 0.0713 per eV with the potential held, and at 0.0437 once the other electrons have responded. U is roughly the difference of those two rates' reciprocals.", "Occupations of the natural d orbitals, out of 1: Cu, 9.22 electrons, majority 0.99 × 5 and minority 0.99 × 4, 0.28.", "Band gap: U and V give 3.20 eV, the same U alone gives 3.00 eV, and plain PBEsol gives 0.83 eV.", "Moments within atomic spheres, with U and V, with the same U alone and with neither, in turn: Cu 0.72, 0.76 and 0.59 μB.", "Within 0.3 eV of the k-mesh's band edges, the valence band is 81% O p, 6% Se p and 4% Cu d, and the conduction band 64% Cu d, 22% O p and 7% Se p. Here d is counted on the 2+ ions' orbitals. So large a U sinks the filled d levels too far: the top came out mostly O p even in oxides whose real top is a 3d shell's, such as LiCoO₂, so this can't show whether the real top is d or p."]}, "run_times": {"this_calculation": ["PBEsol+U+V self-consistent Hubbard parameters by DFPT with ground states and bands (80 atoms, 2 k-points, 2-point q-mesh, spin-polarised): 34 min on 60 vCPUs (AMD EPYC)."]}}